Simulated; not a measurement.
{"formula": "CuInSe2", "space_group": "I-42d", "property": "lattice thermal conductivity", "of": {"temperature_K": 300}, "method": {"name": "the phonons' Boltzmann equation with three-phonon, four-phonon and isotope scattering but none by electrons, and wave-like tunnelling between branches, on forces from r²SCAN", "program": "The DFT code, phono3py 4.13 and FourPhonon 1.3, with our own scripts for the force constants", "known_error": "In our test of r²SCAN near 300 K on 44 crystals that are bonded in three dimensions, it lay typically 13% above single crystals' measured values and 50% above polycrystals', and one in ten was off by a factor of 2. None of those was a metal or a magnet, or held hydrogen."}, "notes": ["The conductivity is a mean over directions, for the perfect lattice as it is at 0 K, whether or not that survives to this temperature.", "The force constants were fitted to the forces in 140 randomly displaced supercells, without the long-range forces of Born charges, which need a gap.", "In r²SCAN the crystal has no gap, or one of under 0.1 eV. Heat that electrons carry, which is most of a good metal's, is left out, and so is their scattering of phonons. In our test, InAs, InSb and black phosphorus, whose calculated gaps are under 0.1 eV, came within 13% of their measured conductivities. Cu, TiC and θ-TaN came within 15% of the lattice's part in published calculations that have that scattering, but W was 4 times as high. Al was about 2 to 3.5 times as high as published even without it.", "The strongest bonds set the cubic forces' share, which says little of a loosely held atom.", "The carriers' medians are weighted by the heat that each mode carries, and that of the free path needn't be the product of the other two. These medians follow whichever modes still carry the heat, so more scattering can raise them.", "Branches are counted from the lowest at each wavevector.", "The phonons' mesh has 1,210 wavevectors, and a listed mode's share of the heat is that of all its equivalent wavevectors together. The modes nearest Γ also stand for the longer waves that the mesh misses, so their shares, and those of the lowest frequencies, depend on the mesh. The four-phonon rates are sampled at random, so the lifetime and share of a mode that is scattered mostly that way can be far off.", "Tunnelling between branches is in the conductivity, and is left out of the shares of the heat and of the medians. Tunnelling isn't calculated again for any figure in grains, with one isotope or without four-phonon scattering.", "The grains' walls are taken to scatter every phonon.", "The heat capacity and the diffusivity too are the vibrations' alone.", "The supercells' electrons are smeared by 0.2 eV, which weakens any anomaly that comes from the Fermi surface.", "Wavevectors q are in the reciprocal axes of the conventional cell.", "The remaining notes are on the crystal's structure and ground state.", "r²SCAN puts Cu's and Ag's filled d levels too high, so such a compound's gap is typically 0.6 to 1.1 eV too narrow, and can close."], "values": {"conductivity_W_per_m_K": 7.7, "conductivity_by_axis_W_per_m_K": {"a": 7.6, "b": 7.6, "c": 7.9}, "isotopically_pure_conductivity_W_per_m_K": 7.7, "conductivity_in_100_nm_grains_W_per_m_K": 2.8, "lattice_thermal_diffusivity_mm2_per_s": 4.7, "isochoric_heat_capacity_MJ_per_m3_K": 1.62, "heat_carriers": {"median_free_path_nm": 290, "median_speed_km_per_s": 2.1, "median_lifetime_ps": 120, "percent_of_heat_capacity_that_carries_half_the_heat": 0.35}, "frequency_below_which_heat_is_carried_cm-1": {"50%": 25, "90%": 65}, "percent_of_heat_by_frequency_cm-1": {"0 to 20": 34, "20 to 30": 23, "30 to 40": 21, "40 to 50": 7, "50 to 60": 3, "60 to 70": 3, "70 to 80": 2, "80 to 90": 2, "over 90": 4}, "percent_of_heat_by_branch": {"1": 37, "2": 28, "3": 22, "4": 1, "5": 1, "6": 2, "7 to 24": 9}, "modes_that_carry_the_most_heat": [{"branch": 3, "at": "q = (1/11, 0, 0)", "equivalent_wavevectors": 4, "frequency_cm-1": 20, "speed_km_per_s": 3.7, "lifetime_ps": 310, "percent_of_heat": 6.9}, {"branch": 1, "at": "q = (1/11, 0, 0)", "equivalent_wavevectors": 4, "frequency_cm-1": 12, "speed_km_per_s": 2.3, "lifetime_ps": 570, "percent_of_heat": 4.8}, {"branch": 2, "at": "q = (1/11, 0, 1/5)", "equivalent_wavevectors": 8, "frequency_cm-1": 18, "speed_km_per_s": 2.3, "lifetime_ps": 260, "percent_of_heat": 4.1}, {"branch": 3, "at": "q = (1/11, 0, 1/5)", "equivalent_wavevectors": 8, "frequency_cm-1": 32, "speed_km_per_s": 4.0, "lifetime_ps": 88, "percent_of_heat": 4.1}, {"branch": 2, "at": "q = (1/11, 0, 0)", "equivalent_wavevectors": 4, "frequency_cm-1": 12, "speed_km_per_s": 2.3, "lifetime_ps": 400, "percent_of_heat": 3.6}, {"branch": 1, "at": "q = (1/11, 0, 1/5)", "equivalent_wavevectors": 8, "frequency_cm-1": 12, "speed_km_per_s": 1.6, "lifetime_ps": 420, "percent_of_heat": 3.0}, {"branch": 3, "at": "q = (0, 0, 1/5)", "equivalent_wavevectors": 2, "frequency_cm-1": 21, "speed_km_per_s": 3.7, "lifetime_ps": 230, "percent_of_heat": 2.9}, {"branch": 3, "at": "q = (1/11, 1/11, 0)", "equivalent_wavevectors": 4, "frequency_cm-1": 30, "speed_km_per_s": 3.9, "lifetime_ps": 110, "percent_of_heat": 2.5}], "heat_capacity_weighted_anharmonic_linewidth_percent_of_frequency": 3.2, "cubic_forces_at_classical_thermal_displacements_percent_of_harmonic": 23, "four_phonon_percent_of_heat_carrying_phonons_scattering": 19, "tunnelling_percent_of_conductivity": 2}, "measured": ["Measured: thermal conductivity 3.7 W/(m K) (298 K).", "Measured: thermal conductivity 3.7 W/(m K) (chalcopyrite, 300 K).", "Measured: thermal conductivity 4.6 W/(m K) (300 K).", "Measured: thermal conductivity 0.086 W/(cm K) (chalcopyrite).", "Measured: thermal conductivity 0.086 W/(cm K), or 8.6 W/(m K) (chalcopyrite)."], "structure": {"cell": {"a": 5.803, "c": 11.672}, "sites": [["Cu", "4a", 0, 0, 0], ["In", "4b", 0, 0, 0.5], ["Se", "8d", 0.2203, 0.25, 0.125]], "relaxed_in": "r²SCAN", "starting_structure": "a measured one from the Crystallography Open Database"}, "ground_state": {"method": "r²SCAN", "program": "dft", "energy_above_hull_meV_per_atom": 0, "magnetic_order": "none"}, "notes_on_the_results": {"notes": ["The conductivity would be 23% higher without four-phonon scattering, and unchanged in the relaxation-time approximation.", "Our own correction for the longest sound waves, which phono3py's mesh samples poorly, gives 17% of the conductivity.", "A separate calculation of its harmonic spectrum, by frozen waves, found no imaginary mode at its own wavevectors."]}, "run_times": {"this_property": ["Drawing of randomly displaced supercells: 1 s on 4 vCPUs (Intel Xeon).", "r²SCAN single point, 144 runs: from 16 s (24 atoms, 40 k-points) to 2.8 min (32 atoms, 30 k-points) on 16 vCPUs, summing to 1.7 h.", "phono3py and FourPhonon, phonon Boltzmann transport with three-phonon scattering and randomly sampled four-phonon processes, after a fit of force constants to given forces (8 atoms, 1,210 three-phonon q-points): 3.0 min on 16 vCPUs (AMD EPYC).", "Together these used 27 vCPU-hours."]}}